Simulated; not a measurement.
{"formula": "LaMgZr2", "space_group": "P4mm", "property": "orbital make-up of the electronic states", "method": {"name": "r²SCAN, with Löwdin's projections of the states", "program": "our DFT code", "known_error": "In our tests on 61 crystals, our DFT code and VASP agreed within 0.05 eV on a centre and 1 point on a share nine times in ten, but another choice of orbitals often changes a share by 10 to 60% of itself, and typically moves a centre by 0.1 eV, or by 0.3 for an early metal's d and 0.7 for a metal's p."}, "notes": ["Our DFT code projects the states on free atoms' orbitals, made orthogonal by Löwdin's method, and our own script averages over energy, so counts and shares are approximate.", "A shell's centre is the mean energy of the middle 80% of its filled states, over all its element's atoms, and its marks are the means around their 10% and 90% points. Its count includes its share of the bonds, so a formally empty shell has one too.", "Energies are from the Fermi level, and states are counted down to −12 eV, or −17 for La 5d and Zr 4d. A shell may have gaps between its marks, so its centre is a mean and needn't be a level. Weight in a distant band can pull a mark far out, and the centre too.", "Densities of states are of both spins, and are converged to about 5%, except beside narrow peaks and in dips. Those at the Fermi level are averaged over about 0.1 eV, so beside a steep edge they take in its tail.", "The rest of the states lies in shells that aren't named, such as most elements' outer s, or in no orbital, as between the atoms. Most metals' empty p shells aren't projected on, so their neighbours' counts and shares take in part of that weight.", "The d shell of La is wide enough to take in part of the neighbours' states, so its weight in the filled states and at the Fermi level can be too high.", "The f shell of La is empty in the free atom, so its count is mixed in from other states, and its weight in the filled states and at the Fermi level depends much on the projection."], "structure": {"cell": {"a": 3.256, "c": 9.937}, "sites": [["La", "1a", 0, 0, 0], ["Mg", "1b", 0.5, 0.5, 0.2732], ["Zr", "1a", 0, 0, 0.5066], ["Zr", "1b", 0.5, 0.5, 0.7214]], "relaxed_in": "r²SCAN", "starting_structure": "a calculated one from the Alexandria database"}, "values": {"filled_shells": {"La 5d": {"electrons_per_atom": 2.7, "centre_eV": -1.23, "lower_mark_eV": -2.9, "upper_mark_eV": -0.2}, "La 4f": {"electrons_per_atom": 0.1, "centre_eV": -0.7, "lower_mark_eV": -1.9, "upper_mark_eV": -0.1}, "Zr 4d": {"electrons_per_atom": 3.1, "centre_eV": -1.4, "lower_mark_eV": -2.6, "upper_mark_eV": -0.4}}, "states_at_the_fermi_level_per_eV_per_atom": 1.11, "mean_states_per_eV_per_atom_in_ranges_from_the_fermi_level": {"−1.5 to 0 eV": 1.11, "−0.3 to 0 eV": 0.82, "0 to 0.3 eV": 0.96, "0 to 1.5 eV": 1.36}, "shares_at_the_fermi_level_percent": {"Zr 4d": 48, "La 5d": 27, "La 4f": 5, "the rest": 20}, "states_at_the_fermi_level_per_eV_per_atom_of_its_element": {"La 5d": 1.2, "La 4f": 0.2, "Zr 4d": 1.07}}, "ground_state": {"method": "r²SCAN", "program": "our DFT code", "energy_above_hull_meV_per_atom": 109, "magnetic_order": "none"}, "notes_on_the_results": {"notes": ["Within 1.5 eV of the Fermi level the density of states, per eV and atom and averaged over about 0.1 eV, is highest (1.97) at +1.30 eV. Within 1.5 eV of the Fermi level it is lowest (0.69) at −0.20 eV."]}, "run_times": {"this_property": ["Our DFT code, r²SCAN single point with density of states (4 atoms, 484 k-points, 2,800-point k-mesh for the density of states): 31 s on 4 vCPUs (AMD EPYC)."]}}